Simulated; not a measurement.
{"property": "core-level binding energies and their shifts (XPS)", "surface": "bare CoSi₂(111), ending in a Si–Co–Si trilayer", "species": "H2S (hydrogen sulfide), adsorbed whole. Its S is bonded to 1 Co of the surface.", "structure_from": "r²SCAN+rVV10 in our DFT code relaxed it, after a search with a learned potential. It's the lowest structure found in which the adsorbate stays whole, but the search also met a lower product of a reaction. In that functional it lies at -0.83 eV from the clean slab and the free adsorbate.", "series": ["Core levels after adsorption of the hydrides of Si, P, S and Cl on bare CoSi₂(111), ending in a Si–Co–Si trilayer, changing the element", "Core levels after adsorption of the hydrides of group 16 on bare CoSi₂(111), ending in a Si–Co–Si trilayer, changing the element", "Core levels after adsorption of H2S and the thiols, RSH, on bare CoSi₂(111), ending in a Si–Co–Si trilayer, changing the group R", "Core levels after adsorption of H2S on bare silicides and aluminides, changing the compound"], "slab": "The slab was cut from the bulk crystal, with 3 Si–Co–Si trilayers. The lowest is held at the bulk's places. Here its cell has 54 Si, 27 Co, S and 2 H in all, on 1.10 nm², which makes 0.91 of the added species per nm².", "definition": "A binding energy is the energy that takes one electron out of that atom's core shell, with the other electrons relaxed and the nuclei held, as in the main line of an X-ray photoelectron spectrum (XPS). It counts from the Fermi level. For a shift from a gas, the clean face's work function is added. A shift is this line less the other, so that a positive one is a higher binding energy. Its initial-state part is the change in the depth of the shell's Kohn–Sham level without a hole, and its final-state part is the rest, which is negative where the hole is better screened. Satellites, multiplets and vibrations are left out.", "method": "Plane-wave PAW DFT in VASP 6.6.1, in r²SCAN, RPBE and PBEsol, all on that one structure, with a cutoff of 450 eV, real-space projectors, Gaussian smearing of 0.15 eV, a shifted 3×3 mesh, and the Coulomb kernel cut off across the vacuum. The PAW files are Si_GW, Co, S_GW and H. Each energy is the difference of two self-consistent total energies, with and without the hole (ΔSCF). The hole is spherical and has no spin, and the rest of the core is frozen. The runs have no spin. The electron goes to the Fermi level. Our own classical correction, for a charge and its mirror image with the calculated dipole, takes out the repulsion of the hole's periodic images. Charges are Bader's, from critic2, and count the hole's own. They're only a rough guide to a shift, since a hole makes its atom's basin swell, and the border between two atoms of one element moves easily. So a species' gain of Bader electrons overstates what the hole draws from the slab, most of all where its atom is bonded to the surface. A bond here is a distance within about 0.4 Å of the sum of two covalent radii.", "scale": "The calculation gives only differences, so each functional is made to match one measured line of each element, which no shift depends on: S 2p3/2 at 170.2 eV in H2S gas (as given by Jolly, 1980); Co 2p3/2 at 778.06 eV from the Fermi level in CoTe₂ (as given by Shelke et al., 2025); Si 2p3/2 at 107.1 eV in SiH4 gas (our estimate from the 107.3 eV that Ozaki et al., 2016 give for Si 2p, which we take for the doublet's centre).", "known_errors": "Our lab check was on faces of metals, clean and with atoms or small molecules. r²SCAN missed 19 measured shifts of the substrate's own top atoms by 0.07 eV on average, or 20% of their mean size (RPBE by 0.06 eV and PBEsol by 0.06 eV), and by 0.1 at most, and had the right sign in 15 of the 15 of 0.2 eV or more. It missed 34 binding energies by 0.20 eV on average, or 0.05% (RPBE by 0.26 eV and PBEsol by 0.27 eV), and by 0.7 at most. In a change of those from one species or surface to another it missed by 0.29 eV, or 23% of the changes' mean size. That met our own marks. It had no case like this one, with such a species on this sort of substrate, so these values' errors may be larger. The scale of Co is set in a metallic crystal, and carries over to other materials less well. On such scales r²SCAN's binding energies of gases were off from measurements by -0.1 to +0.1 eV for Sn, -1.2 to -0.3 eV for Ti, -1.1 to -0.3 eV for Cr, +0.3 to +0.4 eV for Fe and +0.2 to +0.9 eV for Co (at most 0.3%), and no other element was tested. A distance between such a line and another element's has that error too, and shifts between like compounds should be surer. On the molecules by which we chose the PAW files, r²SCAN's shifts differed on average from those of all-electron PySCF, whose whole core relaxes, by 0.29 eV for S (6%; 6 molecules; 0.05 eV in the final-state part alone), 0.04 eV for Co (5%; 2 molecules; 0.17 eV in the final-state part alone) and 0.18 eV for Si (7%; 6 molecules; 0.11 eV in the final-state part alone). In tests on Al, Cu or Ru, a line moved by 0.02 eV on average and 0.07 at most with the holes twice as far apart, at the same coverage (6 holes, in PBEsol); by 0.01 eV on average and 0.02 at most with a finer k-mesh (6 holes, in PBEsol); by 0.04 eV on average and 0.14 at most with a cutoff of 600 eV and exact projectors (6 holes, in r²SCAN). At the top of a tall species the holes' distance moved one by 0.11 eV. No thicker slab of a metal was tested. No shift of a surface species from a free molecule was checked against measurements, and such a one also has the error of the face's vacuum level. The lines are for this coverage, and include the field of the species in the other cells. In three PBEsol tests outside metals, a quarter of the coverage moved a line by 0.14 to 0.37 eV, or 14 to 27% of the species' change to the vacuum level. A line also depends on its structure: bonds 0.02 Å shorter moved one molecule's Hf 4f by 0.22 eV.", "substrate": {"about": "Its own lines are of a hole in a supercell of 81 atoms of the bulk crystal, at the slab's calculated lattice. The scales' crystals have lattices of their own, so even a pure metal's line can differ a little from the one that sets its scale.", "binding_energy_eV": {"Co 2p3/2": {"r²SCAN": 778.54, "RPBE": 778.61, "PBEsol": 778.59}, "Si 2p3/2": {"r²SCAN": 99.39, "RPBE": 99.5, "PBEsol": 99.58}}, "clean_face's_work_function_eV": {"r²SCAN": 5.29, "RPBE": 5.06, "PBEsol": 5.2}, "work_function_with_the_species_in_r²SCAN_eV": 4.71}, "lines": [{"line": "S 2p3/2", "atom": "S1", "which_is": "S in H2S, bonded to 2 H, and to Co of the surface", "atoms_like_it_with_itself": 1, "bond_lengths_ang": {"H": [1.36, 1.36], "surface Co": [2.24]}, "height_over_the_clean_face's_outermost_heavy_atom_ang": 1.9, "binding_energy_eV": {"r²SCAN": 163.87, "RPBE": 163.86, "PBEsol": 163.85}, "shifts": [{"from": "free H2S's S bonded to 2 H", "eV": {"r²SCAN": -1.04, "RPBE": -1.29, "PBEsol": -1.15}, "initial-state_part_in_r²SCAN_eV": 2.56, "final-state_part_in_r²SCAN_eV": -3.6}], "in_r²SCAN": {"bader_charge_without_and_with_the_hole_e": [0.08, -0.18], "species'_gain_of_bader_electrons_with_the_hole": 0.7, "correction_for_the_hole's_images_already_included_eV": -0.01}}, {"line": "Co 2p3/2", "atom": "Co2", "which_is": "surface Co bonded to 7 Si, and to S of the species", "atoms_like_it_with_itself": 1, "bond_lengths_ang": {"Si": "2.30 to 2.51", "species S": [2.24]}, "height_over_the_clean_face's_outermost_heavy_atom_ang": -0.3, "binding_energy_eV": {"r²SCAN": 778.39, "RPBE": 778.45, "PBEsol": 778.45}, "shifts": [{"from": "the substrate's own line", "eV": {"r²SCAN": -0.15, "RPBE": -0.16, "PBEsol": -0.14}, "initial-state_part_in_r²SCAN_eV": 0.03, "final-state_part_in_r²SCAN_eV": -0.18}], "in_r²SCAN": {"bader_charge_without_and_with_the_hole_e": [-0.66, -0.46], "correction_for_the_hole's_images_already_included_eV": 0.0}}], "agreement_of_the_functionals": {"shifts_whose_sign_they_agree_on": 2, "shifts_whose_sign_they_disagree_on": 0, "their_mean_span": "0.13 eV, or 23% of the shifts' mean size"}, "clean_face's_top_atoms'_binding_energies_in_r²SCAN_eV": ["Co bonded to 7 Si, 0.7 Å deep: 778.24"], "structure": {"about": "In Å, with z along the outward normal. The atoms with lines are numbered, and the rest of the species and the slab's nearest atoms follow.", "cell_ang": [[11.259, 0.0, 0.0], [-5.629, 9.75, 0.0], [0.0, 0.0, 20.0]], "atoms": ["S1 0.00 0.00 0.00", "Co2 0.05 -0.03 -2.23", "H 0.24 -1.27 0.43", "H 1.22 0.42 0.43", "Si 2.03 -1.17 -1.94", "Si 0.04 2.27 -1.92", "Si -1.94 -1.17 -1.92", "Si 1.90 1.05 -3.30", "Si -1.81 1.05 -3.30", "Si 0.05 -2.17 -3.30", "Si 0.04 -0.02 -4.74"]}, "run_times": ["the ground state of a slab in VASP, in PBEsol and then RPBE and then r²SCAN (84 atoms): 1,260 s on 16 vCPUs (AMD EPYC).", "a core hole of a slab in VASP, in PBEsol and then RPBE and then r²SCAN, 2 runs (84 atoms): 1,002 to 1,358 s each on 16 vCPUs (AMD EPYC)."]}